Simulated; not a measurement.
{"formula": "Ca2InSi", "space_group": "Amm2", "property": "plasma frequency and Fermi velocity", "method": {"name": "r²SCAN", "program": "The DFT code and BoltzTraP2 26.3.1", "known_error": "In our tests on 28 metals, its plasma frequencies missed the measured ones by 13% in the median and were mostly too high, most of all in the magnets Fe and FeSn, at 1.7 and 2.6 times the measured."}, "notes": ["BoltzTraP2 interpolated the bands from 288 irreducible k-points. The sums over the Fermi surface are at 300 K, without spin–orbit coupling. The plasma frequency is Drude's, unscreened. All electrons are taken to have one mean free path λ, which isn't calculated. Correlations that make electrons heavier are left out."], "structure": {"cell": {"a": 4.282, "b": 4.54, "c": 11.304}, "sites": [["Ca", "2a", 0, 0, 0], ["Ca", "2b", 0.5, 0, 0.2812], ["In", "2a", 0, 0, 0.7078], ["Si", "2b", 0.5, 0, 0.5617]], "relaxed_in": "r²SCAN", "starting_structure": "a calculated one from the Open Quantum Materials Database"}, "values": {"plasma_frequency_eV": 2.6, "rms_fermi_velocity_1e5_m_per_s": 5.47, "resistivity_times_mean_free_path_1e-16_ohm_m2": 41.2, "lowest_plasma_frequency_eV": 1.2, "highest_plasma_frequency_eV": 4.05, "resistivity_times_mean_free_path_along_best_axis_1e-16_ohm_m2": 17.5, "resistivity_times_mean_free_path_along_worst_axis_1e-16_ohm_m2": 147}, "ground_state": {"method": "r²SCAN", "program": "dft", "energy_above_hull_meV_per_atom": 43, "magnetic_order": "none"}, "notes_on_the_results": {"notes": ["The plasma frequency is 4.05 eV along b, 1.56 along a and 1.20 along c, with a root mean square of 2.60. On their own k-mesh, these sums have 0.24 states per eV and atom at the Fermi level.", "The resistivity times λ is 17.5 × 10⁻¹⁶ Ω m² along b, 114 along a and 147 along c, with a harmonic mean of 41.2."]}, "run_times": {"this_property": ["r²SCAN single point with band energies, 3 runs (4 atoms, 400 k-points): from 14 s (bands at 320 k-points) to 31 s (bands at 288 k-points) on 4 vCPUs (Intel Xeon), summing to 69 s.", "BoltzTraP2, band interpolation and Boltzmann transport, 2 runs (4 atoms, 3 bands): 3 s (126 irreducible k-points) and 3 s (288 irreducible k-points) on 4 vCPUs (Intel Xeon).", "Together these used 5.0 vCPU-minutes."]}}